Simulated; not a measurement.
{"formula": "Cu2OF2", "space_group": "Ibam", "property": "band gap", "method": {"name": "HSE06, without phonons or spin–orbit coupling", "program": "dft", "known_error": "In our tests on nine magnetic oxides of copper, HSE06's gap was always wider than the measured one, by 1.4 eV on average."}, "notes": ["The least direct gap is taken within one spin.", "HSE06's band edges were sought on its k-mesh, at points where the ground state's bands lie at or near their edges, and where its own levels pointed to a narrower gap. So a place that symmetry doesn't fix is usually taken from those bands, and is only rough.", "Coordinates of k are in the reciprocal axes of the conventional cell.", "The remaining notes are on the crystal's structure and ground state.", "Without a U, r²SCAN can turn an insulating oxide or halide with moments into a metal.", "r²SCAN can give a metal moments that are too large, or that the real one lacks, and can choose the wrong order."], "caution": "The crystal's structure or ground state is in some doubt; see the notes after the results.", "structure": {"cell": {"a": 5.128, "b": 8.326, "c": 5.154}, "sites": [["Cu", "8j", 0.2205, 0.1042, 0], ["O", "4a", 0, 0, 0.25], ["F", "8j", 0.09, 0.338, 0]], "relaxed_in": "r²SCAN", "starting_structure": "a calculated one from the Open Quantum Materials Database"}, "values": {"band_gap_eV": 2.39, "gap_type": "indirect", "valence_top_at": "zone-boundary point k = (0, 1, 0)", "conduction_bottom_at": "near k = (0.39, 0, 0)", "least_direct_gap_eV": 2.65, "least_direct_gap_at": "near k = (0.67, 0, 0)", "sizes_of_the_largest_moments_within_atomic_spheres_μB": {"Cu": 0.77, "O": 0.34}}, "ground_state": {"method": "r²SCAN", "program": "dft", "energy_above_hull_meV_per_atom": 213, "band_gap_eV": 0.0, "magnetic_order": "ferromagnetic"}, "notes_on_the_results": {"notes": ["Both edges belong to the minority spin.", "The structure was relaxed as a metal's, since r²SCAN leaves it no gap.", "The remaining notes are on the crystal's structure and ground state.", "The crystal lies 213 meV per atom above another structure of this formula, one from our own calculations in space group C2/c.", "The gap depends on the magnetic order: on the k-points of the final runs in r²SCAN, an order with opposed spins at +6.9 meV per Cu has a gap of about 0.5 eV, where the given order has none."]}, "run_times": {"this_property": ["HSE06 single point with band energies, 2 runs (10 atoms, 128 k-points, spin-polarised): 39 s (bands at 6 k-points) and 42 s (bands at 10 k-points) on 16 vCPUs (AMD EPYC)."]}}